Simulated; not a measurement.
{"series": "AlH(CH3)2F* + RuF4* → Ru(CH3)F4* + AlH(CH3)F*, on the clean faces of conductors", "what_changes": "the face", "about": "These values are gathered from the members' own records, and the series may have further members that aren't given here. A pair of members is compared in the methods that have both. The methods disagree on it if two put it in opposite orders, each by more than any stated margin, and it's otherwise too close to tell if one is within that margin. Signs are counted likewise. A percentage is null where the mean size is within the margin. Agreement between methods doesn't show that they're right.", "quantities": [{"quantity": "the reaction's energy, in eV", "methods_and_checks": ["Plane-wave PAW DFT. rev-vdW-DF2 made the structures and vibrations, from starts that learned potentials proposed, and r²SCAN+rVV10, optB88-vdW and RPBE are single points on those structures. optB88-vdW is close kin to rev-vdW-DF2, so their agreement shows little, and RPBE has no dispersion, so it binds large fragments too weakly. A star marks what is adsorbed. Each fragment is alone in its cell on a clean face, where a film that grows is crowded and rough. Energies are electronic, with no zero-point energy unless they say so. Against 9 binding energies of H, O and small molecules on Ru, Rh and Ir, derived from measurements, the mean absolute error was 0.33 eV (29% of the mean size) in rev-vdW-DF2, 0.49 (43%) in r²SCAN+rVV10, 0.33 (29%) in optB88-vdW and 0.29 (25%) in RPBE. In rev-vdW-DF2, all of them were too strong. RPBE's error is mostly that of NH₃ and two alkanes, which it binds too weakly or not at all. In rev-vdW-DF2, 7 differences between them of over 0.2 eV (0.61 on average) were 25% off, and 100% had the right sign. So rev-vdW-DF2 missed our pass mark (0.2 eV and 25%, with differences under 50% off and 85% right in sign). Trends between faces are barely tested. No measured case had a halogen, a precursor or a large ligand, or was on Mo or a compound. In all 26 whole reactions that were checked against tabulated enthalpies (of metal halides, carbonyls and RuO₄), all four methods put the way from the gaseous precursor to the film too far uphill, by a mean 1.6 to 1.9 eV a molecule (47% to 57% of the mean size). Their spread doesn't show this error, and how it's shared among the steps is unknown."], "members": [{"member": "RuAl(100)", "rev-vdW-DF2": 0.28, "r²SCAN+rVV10": 0.38, "optB88-vdW": 0.25, "RPBE": 0.08}, {"member": "RuAl(110)", "note": "RuF4* has a moment, but r²SCAN+rVV10 would make the whole slab a magnet. So that method ran without spin, and its energy includes rev-vdW-DF2's change with spin, of -0.00 eV.", "rev-vdW-DF2": -0.45, "r²SCAN+rVV10": -0.47, "optB88-vdW": -0.48, "RPBE": -0.53}]}, {"quantity": "the barrier, as the rise from the reactants to the highest of them, the top and the products, in eV"}]}